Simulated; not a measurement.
{"material": "amorphous Sr₀.₈Mg₀.₂O₁ on 4H-SiC", "family": "amorphous insulators on GaN and silicon carbide", "design": {"channel": "4H-SiC", "host": "Sr", "guest": "Mg", "share": 0.2, "nitrogen": 0}, "what": "band alignment of amorphous Sr₀.₈Mg₀.₂O₁ on 4H-SiC(0001)", "method": "The line-up is the mean of 10 stacks in r²SCAN, and the insulator's edges are the median of 6 vibrating cells in dielectric-dependent PBE0. All were quenched with the learned potential PET-MAD. The channel's edges are HSE06's, with spin–orbit coupling. The code is our DFT code, but for the channel's lattice and spin–orbit shift and the permittivity, which are VASP's. The interfaces are abrupt, with no interlayer. A stack has a gap if r²SCAN gives it over 0.3 eV at its one k-point. The others are averaged in, and the barriers are unsound if they are the majority. VASP is version 6.6.1, in our patched build r9 for the channel, and our patched build r10 for the permittivity. Stacks and cells of the glass are tested by their structures, with limits of our own, and those that fail are left out of the means. A stack fails if no chain of bonds leads through its insulator, if it holds a molecule of N₂, or if it partly crystallised. A cell of the glass fails for either of the last two reasons, and also counts as partly crystallised if neighbouring cations' bond-order vectors q₆ overlap by over 0.5 on average. One with a bond between two anions is also run in r²SCAN on 2×2×2 k-points, and fails unless it has a gap of at least 0.5 eV there. Any that fail several tests are counted under only one. The method's own check against measurements was made without these tests. PET-MAD gives forces in two ways, as the gradient of its energy and by a quicker direct prediction, which needn't agree with it. The glass alone was quenched with the gradient. The stacks, and the glasses in the method's own check against measurements, were quenched with the direct forces. On average, the middles of the stacks' films are 84% as dense as the glass. The optical permittivity is from r²SCAN in VASP.", "check_against_measurements": {"summary": "Barriers for holes were compared with 18 photoemission values from three groups, mostly of simple oxides on GaN. A change of insulator within one group's values was 0.63 eV off, against 1.03 eV for predicting no change, but among the metal oxides alone it was hardly better than predicting no change. Barriers for electrons failed the same check (1.6 eV off, no better than no change), and oxynitrides, the interface's own dipole and the other properties are unchecked.", "properties": {"barrier for holes": {"bar": "missed, with an error in a change of 0.63 eV, where 0.5 was allowed and predicting no change gives 1.03", "least_change_taken_as_resolved": "0.65 eV"}}, "failed": {"barrier for electrons": "an error in a change of 1.63 eV, against a bar of 0.50 and 1.60 for predicting no change"}}, "known_limit": "Against 12 measured cases on GaN and SiC, ten of this method's conduction edges were within about 0.8 eV, as often high as low. MgO's was about 3 eV too low, and that of an oxide of Al and Ti 1.5 eV too high. So a change in the barrier for electrons between insulators was no better than predicting none.", "caveats": ["By our own rule, a cell is partly crystallised if its cations' strongest Bragg peak is over half a perfect crystal's. Glassy ones have 0.15 to 0.4 of it, and some lie between.", "The hybrid's gaps of these glasses can miss those of real films by about 2 eV either way. Silica's is 9.9 eV against a measured 8.9 (Afanas'ev and Stesmans, 2000), and MgO's barriers on GaN are 2.3 eV for holes and 0.1 for electrons, against a measured 1.2 and 2.8 (Supardan and colleagues, 2019)."], "percent_of_stacks_with_a_gap": 100.0, "channel_gap_ev": 3.137, "values": {"electron_barrier_ev": -0.021, "hole_barrier_ev": 1.64, "insulator_gap_ev": 4.756, "density_g_cm3": 4.184, "optical_permittivity": 3.293}, "standard_errors_of_sampling": {"electron_barrier_ev": 0.237, "hole_barrier_ev": 0.229, "insulator_gap_ev": 0.059, "density_g_cm3": 0.044, "optical_permittivity": 0.024}, "tests_of_the_structures": {"stacks": {"calculated": 10, "passed": 10}, "cells_of_the_glass": {"calculated": 6, "passed": 6}}, "definitions": "The barrier for holes is the channel's valence edge less the insulator's, and that for electrons is the insulator's conduction edge less the channel's. By our own rule, the glass's valence edge passes over one filled level for every 20 anions, which in oxides usually puts it 0.2 to 0.7 eV under the highest, and with nitrogen can put it further. Its conduction edge passes over up to as many empty levels that are spread over fewer than ten atoms.", "run_times": ["r²SCAN and HSE06 on the channel's crystal in our DFT code (8 atoms): 8 s on 16 vCPUs (Intel Xeon).", "melt and quench of the insulator on the channel with PET-MAD, 10 runs (280 atoms): 1,104 to 1,965 s each on 16 vCPUs (AMD EPYC).", "r²SCAN relaxation of the stack in our DFT code, 10 runs (376 atoms): 377 to 716 s each on 16 vCPUs (Intel Xeon).", "melt, quench and vibrations of the glass with PET-MAD, on its energy's gradient, 6 runs (110 atoms): 3,801 to 3,908 s each on 4 vCPUs (AMD EPYC).", "r²SCAN relaxation of the glass in our DFT code, 6 runs (110 atoms): 100 to 618 s each on 16 vCPUs (AMD EPYC, Intel Xeon).", "levels of the glass in our DFT code, once with HSE06 and twice with dielectric-dependent PBE0, 6 runs (110 atoms): 324 to 875 s each on 16 vCPUs (AMD EPYC, Intel Xeon)."]}